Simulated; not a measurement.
{"formula": "CePd2Al8", "space_group": "C2/m", "property": "orbital make-up of the electronic states", "method": {"name": "r²SCAN, with Löwdin's projections of the states", "program": "our DFT code", "known_error": "In our tests on 61 crystals, our DFT code and VASP agreed within 0.05 eV on a centre and 1 point on a share nine times in ten, but another choice of orbitals often changes a share by 10 to 60% of itself, and typically moves a centre by 0.1 eV, or by 0.3 for an early metal's d and 0.7 for a metal's p."}, "notes": ["Our DFT code projects the states on free atoms' orbitals, made orthogonal by Löwdin's method, and our own script averages over energy, so counts and shares are approximate.", "A shell's centre is the mean energy of the middle 80% of its filled states, over all its element's atoms, and its marks are the means around their 10% and 90% points. Its count includes its share of the bonds, so a formally empty shell has one too.", "Energies are from the Fermi level, and states are counted down to −12 eV, or −17 for Ce 5d and Al 3p. A shell may have gaps between its marks, so its centre is a mean and needn't be a level. Weight in a distant band can pull a mark far out, and the centre too.", "Densities of states are of both spins, and are converged to about 5%, except beside narrow peaks and in dips. Those at the Fermi level are averaged over about 0.1 eV, so beside a steep edge they take in its tail.", "The rest of the states lies in shells that aren't named, such as most elements' outer s, or in no orbital, as between the atoms. Most metals' empty p shells aren't projected on, so their neighbours' counts and shares take in part of that weight.", "The d shell of Ce is wide enough to take in part of the neighbours' states, so its weight in the filled states and at the Fermi level can be too high.", "These states are calculated without spin–orbit coupling, which would split Ce 4f.", "The remaining notes are on the crystal's structure and ground state.", "r²SCAN leaves the 4f electron of trivalent Ce at the Fermi level, which can make an insulator a metal. A partly filled 4f shell has several states in r²SCAN, and a calculation can end in one that is up to 0.1 eV per atom above the lowest.", "r²SCAN can give a metal moments that are too large, or that the real one lacks, and can choose the wrong order."], "caution": "The crystal's structure or ground state is in some doubt; see the notes after the results.", "values": {"filled_shells": {"Ce 5d": {"electrons_per_atom": 2.5, "centre_eV": -2.59, "lower_mark_eV": -6.3, "upper_mark_eV": -0.7}, "Ce 4f": {"electrons_per_atom": 1.2, "centre_eV": -0.37, "lower_mark_eV": -1.3, "upper_mark_eV": -0.2}, "Pd 4d": {"electrons_per_atom": 9.3, "centre_eV": -4.55, "lower_mark_eV": -5.8, "upper_mark_eV": -3.0}, "Al 3p": {"electrons_per_atom": 2.1, "centre_eV": -3.69, "lower_mark_eV": -7.8, "upper_mark_eV": -0.9}}, "states_at_the_fermi_level_per_eV_per_atom": 0.21, "mean_states_per_eV_per_atom_in_ranges_from_the_fermi_level": {"−1.5 to 0 eV": 0.38, "−0.3 to 0 eV": 0.35, "0 to 0.3 eV": 0.22, "0 to 1.5 eV": 0.69}, "shares_at_the_fermi_level_percent": {"Al 3p": 48, "Ce 4f": 20, "Ce 5d": 11, "Pd 4d": 5, "the rest": 15}, "states_at_the_fermi_level_per_eV_per_atom_of_its_element": {"Ce 5d": 0.25, "Ce 4f": 0.48, "Pd 4d": 0.063, "Al 3p": 0.14}}, "structure": {"cell": {"a": 11.534, "b": 4.413, "c": 9.133, "beta": 123.21}, "sites": [["Ce", "2a", 0, 0, 0], ["Pd", "4i", 0.1916, 0, 0.7675], ["Al", "4i", 0.0693, 0, 0.4157], ["Al", "4i", 0.2934, 0, 0.3683], ["Al", "4i", 0.3407, 0, 0.1029], ["Al", "4i", 0.3768, 0, 0.7039]], "relaxed_in": "r²SCAN", "starting_structure": "a calculated one from the Open Quantum Materials Database"}, "ground_state": {"method": "r²SCAN", "program": "our DFT code", "energy_above_hull_meV_per_atom": 0, "magnetic_order": "antiferromagnetic", "kind_of_order_is_decided_in_this_method": false}, "notes_on_the_results": {"notes": ["Within 1.5 eV of the Fermi level the density of states, per eV and atom and averaged over about 0.1 eV, is highest (1.56) at the upper end of that range. Within 1.5 eV of the Fermi level it is lowest (0.21) at the Fermi level.", "The remaining notes are on the crystal's structure and ground state.", "The magnetic order is undecided, since the lowest states are too close to rank with confidence."]}, "run_times": {"this_property": ["Our DFT code, r²SCAN single point with density of states (22 atoms, 243 k-points, 1,280-point k-mesh for the density of states, spin-polarised): 3.8 min on 16 vCPUs (AMD EPYC)."]}}